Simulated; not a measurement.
{"formula": "Sr2InSbSe5", "space_group": "Cmc2_1", "property": "piezoelectric response", "method": {"name": "r²SCAN+rVV10, from the Berry phases and stresses of strained cells, the Born charges and the vibrations at Γ, at 0 K, with the response to a field in r²SCAN", "program": "dft", "known_error": "In our tests of r²SCAN on three crystals like wurtzite, d₃₃ was 2 to 20% from the measured one, and a soft crystal's coefficients, or those whose electrons' and atoms' parts largely cancel, can be much further off."}, "notes": ["The values leave out spin–orbit coupling.", "The remaining notes are on the crystal's structure and ground state.", "Without spin–orbit coupling, a narrow gap in r²SCAN+rVV10 of a compound of Sb, Te, Hg or Tl can be too wide as well as too narrow."], "caution": "Some of these results are doubtful; see the notes after them.", "values": {"largest_longitudinal_e_C_per_m2": null, "largest_longitudinal_d_pC_per_N": null, "largest_shear_d_pC_per_N": null, "size_of_hydrostatic_d_pC_per_N": null, "largest_longitudinal_g_mV_m_per_N": null, "largest_thickness_coupling_k2_percent": null, "largest_shear_thickness_coupling_k2_percent": null, "largest_clamped_film_e31f_C_per_m2": null, "largest_harvesting_figure_GPa": null, "e_C_per_m2": null, "d_pC_per_N": null}, "structure": {"cell": {"a": 4.192, "b": 18.493, "c": 12.849}, "sites": [["Sr", "4a", 0, 0.1113, 0], ["Sr", "4a", 0, 0.1285, 0.3738], ["In", "4a", 0, 0.4405, 0.2381], ["Sb", "4a", 0, 0.2181, 0.6616], ["Se", "4a", 0, 0.0445, 0.621], ["Se", "4a", 0, 0.2807, 0.0143], ["Se", "4a", 0, 0.3099, 0.3237], ["Se", "4a", 0, 0.3593, 0.6838], ["Se", "4a", 0, 0.4949, 0.9125]], "relaxed_in": "r²SCAN+rVV10", "starting_structure": "a calculated one from the Alexandria database"}, "ground_state": {"method": "r²SCAN+rVV10", "program": "dft", "energy_above_hull_meV_per_atom": 7, "magnetic_order": "none"}, "notes_on_the_results": {"notes": ["No reliable coefficients were found. The lowest vibration at Γ has a frequency of 16i cm⁻¹, which is within its error of zero, so the calculation can't tell whether the crystal would distort. That vibration's kinetic energy is 52% Se and 48% Sb."]}, "run_times": {"this_property": ["r²SCAN+rVV10 finite-difference Γ-point phonons with their ground state (18 atoms, 40 k-points): 6.6 min on 16 vCPUs (Intel Xeon).", "r²SCAN DFPT permittivity and Born charges with their ground state (18 atoms, 40 k-points, further k-points of its own for the field's response): 2.9 min on 16 vCPUs (Intel Xeon).", "Together these used 2.5 vCPU-hours."]}}